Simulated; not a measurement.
{"series": "A molecule breaks one of a surface atom's bonds (the proton's relay: none; the surface: β-Si₃N₄(0001) with 6.0 NH₂ and 6.0 NH per nm²; the site: 1; the bond: to *N (a back bond); the atom's end groups: F₃; the atom's bonds to the solid: 1; the earlier steps: 2 × HF; the reacting element: Zr)", "what_changes": "the etchant", "about": "These values are gathered from the members' own records, and the series may have further members that aren't given here. A pair of members is compared in the methods that have both. The methods disagree on it if two put it in opposite orders, each by more than any stated margin, and it's otherwise too close to tell if one is within that margin. Signs are counted likewise. A percentage is null where the mean size is within the margin. Agreement between methods doesn't show that they're right.", "quantities": [{"quantity": "the barrier from the lowest earlier minimum on the surface to the saddle, in eV", "methods_and_checks": [{"for": ["HCl"], "about": "Plane-wave PAW DFT on slabs in VASP 6.6.1, with no zero-point terms. A learned potential proposed the structures, r²SCAN+rVV10 converged them, and any other method is a single point on those. Where 17 saddles from the same search were set against experiments, mostly for small molecules on silicon and metals, r²SCAN+rVV10's energy from the gas was off by 0.38 eV on average (70% of their mean size), and too low in 16. Against seven measured activation energies of eliminations from silanes, halodisilanes and germanes in the gas, r²SCAN+rVV10 with zero-point terms was off by 0.18 eV on average (8%), and missed our mark on the changes between like reactions (0.28 eV off, or about 100% of their mean size). On those molecules ωB97M-V (7%) and CCSD(T) (5%) met our marks. The highest step of one atom's removal didn't predict the measured activation energies of eight whole etches of Si and SiO₂, and missed our mark. Three of those, all by halogens or their atoms, had a stage for which no path to a stable product was found, and the other five were off by 0.8 eV on average (about 80%). These checks, and any counts of repeated searches, are from calculations in our DFT code, another code. The quickest 26 of 28 steps that were searched afresh in both codes had the same sort of outcome, though in one a search found only a part of the path. Their r²SCAN+rVV10 barriers and other energies differed by a mean 0.018 eV (under 2%), and by at most 0.05 eV but for two reaction energies (0.13 and 0.28 eV), whose searches probably found different products. The other 2 weren't compared. RPBE has no dispersion term, so can put a state that dispersion binds, as it does a large adsorbed molecule, far too high. The methods' agreement is therefore also counted without it."}, {"for": ["HF", "H₂O"], "about": "Plane-wave PAW DFT on slabs in VASP 6.6.1, with no zero-point terms. A learned potential proposed the structures, r²SCAN+rVV10 converged them, and any other method is a single point on those. Where 17 saddles from the same search were set against experiments, mostly for small molecules on silicon and metals, r²SCAN+rVV10's energy from the gas was off by 0.38 eV on average (70% of their mean size), and too low in 16. Against seven measured activation energies of eliminations from silanes, halodisilanes and germanes in the gas, r²SCAN+rVV10 with zero-point terms was off by 0.18 eV on average (8%), and missed our mark on the changes between like reactions (0.28 eV off, or about 100% of their mean size). On those molecules ωB97M-V (7%) and CCSD(T) (5%) met our marks. The highest step of one atom's removal didn't predict the measured activation energies of eight whole etches of Si and SiO₂, and missed our mark. Three of those, all by halogens or their atoms, had a stage for which no path to a stable product was found, and the other five were off by 0.8 eV on average (about 80%). These checks, and any counts of repeated searches, are from calculations in our DFT code, another code. The quickest 26 of 28 steps that were searched afresh in both codes had the same sort of outcome, though in one a search found only a part of the path. Their r²SCAN+rVV10 barriers and other energies differed by a mean 0.018 eV (under 2%), and by at most 0.05 eV but for two reaction energies (0.13 and 0.28 eV), whose searches probably found different products. The other 2 weren't compared. RPBE has no dispersion term, so can put a state that dispersion binds, as it does a large adsorbed molecule, far too high. The methods' agreement is therefore also counted without it. A value “on a cluster” is a hybrid's on the slab, corrected to the named method on a cluster that is cut from it, and so isn't independent of that hybrid's."}], "members": [{"member": "HCl", "note": "No path was found."}, {"member": "HF", "note": "Its own record lists a doubt.", "r²SCAN+rVV10": 1.04, "HSE06-D3(BJ)": 1.22, "rev-vdW-DF2": 1.11, "RPBE": 1.12, "ωB97M-V on a cluster": 1.22}, {"member": "H₂O", "note": "Its own record lists a doubt.", "r²SCAN+rVV10": 0.63, "HSE06-D3(BJ)": 0.6, "rev-vdW-DF2": 0.58, "RPBE": 0.73, "ωB97M-V on a cluster": 0.73}], "agreement": {"margin": 0.03, "all methods but RPBE and ωB97M-V on a cluster": {"on_each_member's_sign": {"agree": 2, "disagree": 0}, "on_each_pair's_order": {"agree": 1, "disagree": 0}}, "all methods": {"on_each_member's_sign": {"agree": 2, "disagree": 0}, "on_each_pair's_order": {"agree": 1, "disagree": 0}}, "HSE06-D3(BJ) against r²SCAN+rVV10": {"on_each_member's_sign": {"agree": 2, "disagree": 0}, "on_each_pair's_order": {"agree": 1, "disagree": 0}, "mean_difference": 0.075, "mean_absolute_difference_as_percent_of_the_mean_size": 12.6, "mean_absolute_difference_in_changes_between_members_as_percent_of_their_mean_size": 51.2}, "rev-vdW-DF2 against r²SCAN+rVV10": {"on_each_member's_sign": {"agree": 2, "disagree": 0}, "on_each_pair's_order": {"agree": 1, "disagree": 0}, "mean_difference": 0.01, "mean_absolute_difference_as_percent_of_the_mean_size": 7.2, "mean_absolute_difference_in_changes_between_members_as_percent_of_their_mean_size": 29.3}, "RPBE against r²SCAN+rVV10": {"on_each_member's_sign": {"agree": 2, "disagree": 0}, "on_each_pair's_order": {"agree": 1, "disagree": 0}, "mean_difference": 0.09, "mean_absolute_difference_as_percent_of_the_mean_size": 10.8, "mean_absolute_difference_in_changes_between_members_as_percent_of_their_mean_size": 4.9}, "ωB97M-V on a cluster against r²SCAN+rVV10": {"on_each_member's_sign": {"agree": 2, "disagree": 0}, "on_each_pair's_order": {"agree": 1, "disagree": 0}, "mean_difference": 0.14, "mean_absolute_difference_as_percent_of_the_mean_size": 16.8, "mean_absolute_difference_in_changes_between_members_as_percent_of_their_mean_size": 19.5}}}, {"quantity": "the largest rise on the whole way from the reactants to the products, any desorption included, in eV", "methods_and_checks": [{"for": ["HCl"], "about": "Plane-wave PAW DFT on slabs in VASP 6.6.1, with no zero-point terms. A learned potential proposed the structures, r²SCAN+rVV10 converged them, and any other method is a single point on those. Where 17 saddles from the same search were set against experiments, mostly for small molecules on silicon and metals, r²SCAN+rVV10's energy from the gas was off by 0.38 eV on average (70% of their mean size), and too low in 16. Against seven measured activation energies of eliminations from silanes, halodisilanes and germanes in the gas, r²SCAN+rVV10 with zero-point terms was off by 0.18 eV on average (8%), and missed our mark on the changes between like reactions (0.28 eV off, or about 100% of their mean size). On those molecules ωB97M-V (7%) and CCSD(T) (5%) met our marks. The highest step of one atom's removal didn't predict the measured activation energies of eight whole etches of Si and SiO₂, and missed our mark. Three of those, all by halogens or their atoms, had a stage for which no path to a stable product was found, and the other five were off by 0.8 eV on average (about 80%). These checks, and any counts of repeated searches, are from calculations in our DFT code, another code. The quickest 26 of 28 steps that were searched afresh in both codes had the same sort of outcome, though in one a search found only a part of the path. Their r²SCAN+rVV10 barriers and other energies differed by a mean 0.018 eV (under 2%), and by at most 0.05 eV but for two reaction energies (0.13 and 0.28 eV), whose searches probably found different products. The other 2 weren't compared. RPBE has no dispersion term, so can put a state that dispersion binds, as it does a large adsorbed molecule, far too high. The methods' agreement is therefore also counted without it."}, {"for": ["HF", "H₂O"], "about": "Plane-wave PAW DFT on slabs in VASP 6.6.1, with no zero-point terms. A learned potential proposed the structures, r²SCAN+rVV10 converged them, and any other method is a single point on those. Where 17 saddles from the same search were set against experiments, mostly for small molecules on silicon and metals, r²SCAN+rVV10's energy from the gas was off by 0.38 eV on average (70% of their mean size), and too low in 16. Against seven measured activation energies of eliminations from silanes, halodisilanes and germanes in the gas, r²SCAN+rVV10 with zero-point terms was off by 0.18 eV on average (8%), and missed our mark on the changes between like reactions (0.28 eV off, or about 100% of their mean size). On those molecules ωB97M-V (7%) and CCSD(T) (5%) met our marks. The highest step of one atom's removal didn't predict the measured activation energies of eight whole etches of Si and SiO₂, and missed our mark. Three of those, all by halogens or their atoms, had a stage for which no path to a stable product was found, and the other five were off by 0.8 eV on average (about 80%). These checks, and any counts of repeated searches, are from calculations in our DFT code, another code. The quickest 26 of 28 steps that were searched afresh in both codes had the same sort of outcome, though in one a search found only a part of the path. Their r²SCAN+rVV10 barriers and other energies differed by a mean 0.018 eV (under 2%), and by at most 0.05 eV but for two reaction energies (0.13 and 0.28 eV), whose searches probably found different products. The other 2 weren't compared. RPBE has no dispersion term, so can put a state that dispersion binds, as it does a large adsorbed molecule, far too high. The methods' agreement is therefore also counted without it. A value “on a cluster” is a hybrid's on the slab, corrected to the named method on a cluster that is cut from it, and so isn't independent of that hybrid's."}], "members": [{"member": "HCl", "note": "No path was found."}, {"member": "HF", "note": "Its own record lists a doubt.", "r²SCAN+rVV10": 2.01, "HSE06-D3(BJ)": 1.92, "rev-vdW-DF2": 1.62, "RPBE": 1.12, "ωB97M-V on a cluster": 2.05}, {"member": "H₂O", "note": "Its own record lists a doubt.", "r²SCAN+rVV10": 1.87, "HSE06-D3(BJ)": 1.8, "rev-vdW-DF2": 1.52, "RPBE": 0.73, "ωB97M-V on a cluster": 1.9}], "agreement": {"margin": 0.03, "all methods but RPBE and ωB97M-V on a cluster": {"on_each_member's_sign": {"agree": 2, "disagree": 0}, "on_each_pair's_order": {"agree": 1, "disagree": 0}}, "all methods": {"on_each_member's_sign": {"agree": 2, "disagree": 0}, "on_each_pair's_order": {"agree": 1, "disagree": 0}}, "HSE06-D3(BJ) against r²SCAN+rVV10": {"on_each_member's_sign": {"agree": 2, "disagree": 0}, "on_each_pair's_order": {"agree": 1, "disagree": 0}, "mean_difference": -0.08, "mean_absolute_difference_as_percent_of_the_mean_size": 4.1, "mean_absolute_difference_in_changes_between_members_as_percent_of_their_mean_size": 14.3}, "rev-vdW-DF2 against r²SCAN+rVV10": {"on_each_member's_sign": {"agree": 2, "disagree": 0}, "on_each_pair's_order": {"agree": 1, "disagree": 0}, "mean_difference": -0.37, "mean_absolute_difference_as_percent_of_the_mean_size": 19.1, "mean_absolute_difference_in_changes_between_members_as_percent_of_their_mean_size": 28.6}, "RPBE against r²SCAN+rVV10": {"on_each_member's_sign": {"agree": 2, "disagree": 0}, "on_each_pair's_order": {"agree": 1, "disagree": 0}, "mean_difference": -1.01, "mean_absolute_difference_as_percent_of_the_mean_size": 52.3, "mean_absolute_difference_in_changes_between_members_as_percent_of_their_mean_size": 178.6}, "ωB97M-V on a cluster against r²SCAN+rVV10": {"on_each_member's_sign": {"agree": 2, "disagree": 0}, "on_each_pair's_order": {"agree": 1, "disagree": 0}, "mean_difference": 0.035, "mean_absolute_difference_as_percent_of_the_mean_size": 1.8, "mean_absolute_difference_in_changes_between_members_as_percent_of_their_mean_size": 7.1}}}, {"quantity": "the saddle's energy from the gas, in eV", "methods_and_checks": [{"for": ["HCl"], "about": "Plane-wave PAW DFT on slabs in VASP 6.6.1, with no zero-point terms. A learned potential proposed the structures, r²SCAN+rVV10 converged them, and any other method is a single point on those. Where 17 saddles from the same search were set against experiments, mostly for small molecules on silicon and metals, r²SCAN+rVV10's energy from the gas was off by 0.38 eV on average (70% of their mean size), and too low in 16. Against seven measured activation energies of eliminations from silanes, halodisilanes and germanes in the gas, r²SCAN+rVV10 with zero-point terms was off by 0.18 eV on average (8%), and missed our mark on the changes between like reactions (0.28 eV off, or about 100% of their mean size). On those molecules ωB97M-V (7%) and CCSD(T) (5%) met our marks. The highest step of one atom's removal didn't predict the measured activation energies of eight whole etches of Si and SiO₂, and missed our mark. Three of those, all by halogens or their atoms, had a stage for which no path to a stable product was found, and the other five were off by 0.8 eV on average (about 80%). These checks, and any counts of repeated searches, are from calculations in our DFT code, another code. The quickest 26 of 28 steps that were searched afresh in both codes had the same sort of outcome, though in one a search found only a part of the path. Their r²SCAN+rVV10 barriers and other energies differed by a mean 0.018 eV (under 2%), and by at most 0.05 eV but for two reaction energies (0.13 and 0.28 eV), whose searches probably found different products. The other 2 weren't compared. RPBE has no dispersion term, so can put a state that dispersion binds, as it does a large adsorbed molecule, far too high. The methods' agreement is therefore also counted without it."}, {"for": ["HF", "H₂O"], "about": "Plane-wave PAW DFT on slabs in VASP 6.6.1, with no zero-point terms. A learned potential proposed the structures, r²SCAN+rVV10 converged them, and any other method is a single point on those. Where 17 saddles from the same search were set against experiments, mostly for small molecules on silicon and metals, r²SCAN+rVV10's energy from the gas was off by 0.38 eV on average (70% of their mean size), and too low in 16. Against seven measured activation energies of eliminations from silanes, halodisilanes and germanes in the gas, r²SCAN+rVV10 with zero-point terms was off by 0.18 eV on average (8%), and missed our mark on the changes between like reactions (0.28 eV off, or about 100% of their mean size). On those molecules ωB97M-V (7%) and CCSD(T) (5%) met our marks. The highest step of one atom's removal didn't predict the measured activation energies of eight whole etches of Si and SiO₂, and missed our mark. Three of those, all by halogens or their atoms, had a stage for which no path to a stable product was found, and the other five were off by 0.8 eV on average (about 80%). These checks, and any counts of repeated searches, are from calculations in our DFT code, another code. The quickest 26 of 28 steps that were searched afresh in both codes had the same sort of outcome, though in one a search found only a part of the path. Their r²SCAN+rVV10 barriers and other energies differed by a mean 0.018 eV (under 2%), and by at most 0.05 eV but for two reaction energies (0.13 and 0.28 eV), whose searches probably found different products. The other 2 weren't compared. RPBE has no dispersion term, so can put a state that dispersion binds, as it does a large adsorbed molecule, far too high. The methods' agreement is therefore also counted without it. A value “on a cluster” is a hybrid's on the slab, corrected to the named method on a cluster that is cut from it, and so isn't independent of that hybrid's."}], "members": [{"member": "HCl", "note": "No path was found."}, {"member": "HF", "note": "Its own record lists a doubt.", "r²SCAN+rVV10": 0.16, "HSE06-D3(BJ)": 0.38, "rev-vdW-DF2": 0.27, "RPBE": 0.56, "ωB97M-V on a cluster": 0.38}, {"member": "H₂O", "note": "Its own record lists a doubt.", "r²SCAN+rVV10": 0.01, "HSE06-D3(BJ)": 0.17, "rev-vdW-DF2": 0.1, "RPBE": 0.7, "ωB97M-V on a cluster": 0.22}], "agreement": {"margin": 0.03, "all methods but RPBE and ωB97M-V on a cluster": {"on_each_member's_sign": {"agree": 1, "disagree": 0, "too_close_to_tell": 1}, "on_each_pair's_order": {"agree": 1, "disagree": 0}}, "all methods": {"on_each_member's_sign": {"agree": 1, "disagree": 0, "too_close_to_tell": 1}, "on_each_pair's_order": {"agree": 0, "disagree": 1}}, "HSE06-D3(BJ) against r²SCAN+rVV10": {"on_each_member's_sign": {"agree": 1, "disagree": 0, "too_close_to_tell": 1}, "on_each_pair's_order": {"agree": 1, "disagree": 0}, "mean_difference": 0.19, "mean_absolute_difference_as_percent_of_the_mean_size": 223.5, "mean_absolute_difference_in_changes_between_members_as_percent_of_their_mean_size": 40.0}, "rev-vdW-DF2 against r²SCAN+rVV10": {"on_each_member's_sign": {"agree": 1, "disagree": 0, "too_close_to_tell": 1}, "on_each_pair's_order": {"agree": 1, "disagree": 0}, "mean_difference": 0.1, "mean_absolute_difference_as_percent_of_the_mean_size": 117.6, "mean_absolute_difference_in_changes_between_members_as_percent_of_their_mean_size": 13.3}, "RPBE against r²SCAN+rVV10": {"on_each_member's_sign": {"agree": 1, "disagree": 0, "too_close_to_tell": 1}, "on_each_pair's_order": {"agree": 0, "disagree": 1}, "mean_difference": 0.545, "mean_absolute_difference_as_percent_of_the_mean_size": 641.2, "mean_absolute_difference_in_changes_between_members_as_percent_of_their_mean_size": 193.3}, "ωB97M-V on a cluster against r²SCAN+rVV10": {"on_each_member's_sign": {"agree": 1, "disagree": 0, "too_close_to_tell": 1}, "on_each_pair's_order": {"agree": 1, "disagree": 0}, "mean_difference": 0.215, "mean_absolute_difference_as_percent_of_the_mean_size": 252.9, "mean_absolute_difference_in_changes_between_members_as_percent_of_their_mean_size": 6.7}}}, {"quantity": "the adsorption energy, in eV"}, {"quantity": "the reaction energy, in eV", "methods_and_checks": [{"for": ["HCl"], "about": "Plane-wave PAW DFT on slabs in VASP 6.6.1, with no zero-point terms. A learned potential proposed the structures, r²SCAN+rVV10 converged them, and any other method is a single point on those. Where 17 saddles from the same search were set against experiments, mostly for small molecules on silicon and metals, r²SCAN+rVV10's energy from the gas was off by 0.38 eV on average (70% of their mean size), and too low in 16. Against seven measured activation energies of eliminations from silanes, halodisilanes and germanes in the gas, r²SCAN+rVV10 with zero-point terms was off by 0.18 eV on average (8%), and missed our mark on the changes between like reactions (0.28 eV off, or about 100% of their mean size). On those molecules ωB97M-V (7%) and CCSD(T) (5%) met our marks. The highest step of one atom's removal didn't predict the measured activation energies of eight whole etches of Si and SiO₂, and missed our mark. Three of those, all by halogens or their atoms, had a stage for which no path to a stable product was found, and the other five were off by 0.8 eV on average (about 80%). These checks, and any counts of repeated searches, are from calculations in our DFT code, another code. The quickest 26 of 28 steps that were searched afresh in both codes had the same sort of outcome, though in one a search found only a part of the path. Their r²SCAN+rVV10 barriers and other energies differed by a mean 0.018 eV (under 2%), and by at most 0.05 eV but for two reaction energies (0.13 and 0.28 eV), whose searches probably found different products. The other 2 weren't compared. RPBE has no dispersion term, so can put a state that dispersion binds, as it does a large adsorbed molecule, far too high. The methods' agreement is therefore also counted without it."}, {"for": ["HF", "H₂O"], "about": "Plane-wave PAW DFT on slabs in VASP 6.6.1, with no zero-point terms. A learned potential proposed the structures, r²SCAN+rVV10 converged them, and any other method is a single point on those. Where 17 saddles from the same search were set against experiments, mostly for small molecules on silicon and metals, r²SCAN+rVV10's energy from the gas was off by 0.38 eV on average (70% of their mean size), and too low in 16. Against seven measured activation energies of eliminations from silanes, halodisilanes and germanes in the gas, r²SCAN+rVV10 with zero-point terms was off by 0.18 eV on average (8%), and missed our mark on the changes between like reactions (0.28 eV off, or about 100% of their mean size). On those molecules ωB97M-V (7%) and CCSD(T) (5%) met our marks. The highest step of one atom's removal didn't predict the measured activation energies of eight whole etches of Si and SiO₂, and missed our mark. Three of those, all by halogens or their atoms, had a stage for which no path to a stable product was found, and the other five were off by 0.8 eV on average (about 80%). These checks, and any counts of repeated searches, are from calculations in our DFT code, another code. The quickest 26 of 28 steps that were searched afresh in both codes had the same sort of outcome, though in one a search found only a part of the path. Their r²SCAN+rVV10 barriers and other energies differed by a mean 0.018 eV (under 2%), and by at most 0.05 eV but for two reaction energies (0.13 and 0.28 eV), whose searches probably found different products. The other 2 weren't compared. RPBE has no dispersion term, so can put a state that dispersion binds, as it does a large adsorbed molecule, far too high. The methods' agreement is therefore also counted without it. A value “on a cluster” is a hybrid's on the slab, corrected to the named method on a cluster that is cut from it, and so isn't independent of that hybrid's."}], "members": [{"member": "HCl", "note": "Its own record lists a doubt.", "r²SCAN+rVV10": 0.54, "HSE06-D3(BJ)": 0.69, "rev-vdW-DF2": 0.41, "RPBE": -0.44}, {"member": "HF", "note": "Its own record lists a doubt.", "r²SCAN+rVV10": 0.34, "HSE06-D3(BJ)": 0.51, "rev-vdW-DF2": 0.17, "RPBE": -0.7, "ωB97M-V on a cluster": 0.52}, {"member": "H₂O", "note": "Its own record lists a doubt.", "r²SCAN+rVV10": 0.86, "HSE06-D3(BJ)": 1.0, "rev-vdW-DF2": 0.67, "RPBE": -0.14, "ωB97M-V on a cluster": 1.0}], "agreement": {"margin": 0.03, "all methods but RPBE and ωB97M-V on a cluster": {"on_each_member's_sign": {"agree": 3, "disagree": 0}, "on_each_pair's_order": {"agree": 3, "disagree": 0}}, "all methods": {"on_each_member's_sign": {"agree": 0, "disagree": 3}, "on_each_pair's_order": {"agree": 3, "disagree": 0}}, "HSE06-D3(BJ) against r²SCAN+rVV10": {"on_each_member's_sign": {"agree": 3, "disagree": 0}, "on_each_pair's_order": {"agree": 3, "disagree": 0}, "mean_difference": 0.153, "mean_absolute_difference_as_percent_of_the_mean_size": 26.4, "mean_absolute_difference_in_changes_between_members_as_percent_of_their_mean_size": 5.8}, "rev-vdW-DF2 against r²SCAN+rVV10": {"on_each_member's_sign": {"agree": 3, "disagree": 0}, "on_each_pair's_order": {"agree": 3, "disagree": 0}, "mean_difference": -0.163, "mean_absolute_difference_as_percent_of_the_mean_size": 28.2, "mean_absolute_difference_in_changes_between_members_as_percent_of_their_mean_size": 11.5}, "RPBE against r²SCAN+rVV10": {"on_each_member's_sign": {"agree": 0, "disagree": 3}, "on_each_pair's_order": {"agree": 3, "disagree": 0}, "mean_difference": -1.01, "mean_absolute_difference_as_percent_of_the_mean_size": 173.6, "mean_absolute_difference_in_changes_between_members_as_percent_of_their_mean_size": 11.5}, "ωB97M-V on a cluster against r²SCAN+rVV10": {"on_each_member's_sign": {"agree": 2, "disagree": 0}, "on_each_pair's_order": {"agree": 1, "disagree": 0}, "mean_difference": 0.16, "mean_absolute_difference_as_percent_of_the_mean_size": 26.7, "mean_absolute_difference_in_changes_between_members_as_percent_of_their_mean_size": 7.7}}}]}